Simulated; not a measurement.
{"formula": "LiCuScF6", "space_group": "P4_2nm", "property": "orbital make-up of the electronic states", "method": {"name": "r²SCAN+U (U = 3 eV on Cu), with Löwdin's projections of the states", "program": "our DFT code", "known_error": "In our tests on eleven compounds of Cr to Ni, VASP's U, which acts on other orbitals than our DFT code's, gave the d states 1 to 9 points more of the valence edge, in one made the lowest empty state another band's, and moved the d states' centre up by up to 0.4 eV and the anion's p down by up to 0.6 in the five where those were compared, while another choice of orbitals often changes a share by 10 to 60% of itself."}, "notes": ["Our DFT code projects the states on free atoms' orbitals, made orthogonal by Löwdin's method, and our own script averages over energy, so counts and shares are approximate.", "A shell's centre is the mean energy of the middle 80% of its filled states, over all its element's atoms, and its marks are the means around their 10% and 90% points. Its count includes its share of the bonds, so a formally empty shell has one too.", "What a shell has below the lowest energy that is counted, as in the 2s bands of N, O and F, is left out, so its count can be short.", "Energies are from the valence-band top, and states are counted down to −12 eV. A shell may have gaps between its marks, so its centre is a mean and needn't be a level. Weight in a distant band can pull a mark far out, and the centre too.", "The U lowers the filled states of the shell that it acts on and raises the empty ones, so these figures depend on its size.", "The shares of the highest filled and the lowest empty state are means over any states that are degenerate with them. Those within 0.3 eV can differ, since a flatter band nearby can outweigh that state.", "The rest of the states lies in shells that aren't named, such as most elements' outer s, or in no orbital, as between the atoms. Most metals' empty p shells aren't projected on, so their neighbours' counts and shares take in part of that weight.", "The d shell of Sc is wide enough to take in part of the neighbours' states, so its weight in the filled states can be too high.", "The remaining notes are on the crystal's structure and ground state.", "In our tests on five chlorides and bromides, the gap in r²SCAN with a U was up to 1.5 eV too narrow. We have tested no fluoride, whose gap may be several eV too narrow.", "r²SCAN+U can choose the wrong magnetic order, or give one to a crystal that really has none."], "caution": "The crystal's structure or ground state is in some doubt; see the notes after the results.", "structure": {"cell": {"a": 4.659, "c": 9.481}, "sites": [["Li", "2a", 0, 0, 0], ["Cu", "2a", 0, 0, 0.3266], ["Sc", "2a", 0, 0, 0.659], ["F", "4c", 0.2, 0.2, 0.4985], ["F", "4c", 0.198, 0.198, 0.1591], ["F", "4c", 0.2085, 0.2085, 0.8224]], "relaxed_in": "r²SCAN+U (U = 3 eV on Cu)", "starting_structure": "a calculated one from the Alexandria database"}, "values": {"filled_shells": {"Cu 3d": {"electrons_per_atom": 9.1, "centre_eV": -2.91, "lower_mark_eV": -5.0, "upper_mark_eV": -0.7}, "Sc 3d": {"electrons_per_atom": 1.0, "centre_eV": -3.51, "lower_mark_eV": -4.8, "upper_mark_eV": -2.1}, "F 2p": {"electrons_per_atom": 5.7, "centre_eV": -2.87, "lower_mark_eV": -4.5, "upper_mark_eV": -1.6}}, "shares_within_0.3_eV_of_the_valence_band_top_percent": {"Cu 3d": 56, "F 2p": 41, "Sc 3d": 1, "the rest": 2}, "shares_within_0.3_eV_of_the_conduction_band_bottom_percent": {"Cu 3d": 81, "F 2p": 14, "Sc 3d": 2, "the rest": 3}, "shares_of_the_highest_filled_state_percent": {"Cu 3d": 56, "F 2p": 42, "Sc 3d": 1, "the rest": 2}, "shares_of_the_lowest_empty_state_percent": {"Cu 3d": 81, "F 2p": 13, "Sc 3d": 3, "the rest": 3}}, "ground_state": {"method": "r²SCAN+U", "program": "our DFT code", "energy_above_hull_meV_per_atom": 22, "magnetic_order": "antiferromagnetic"}, "notes_on_the_results": {"notes": ["The remaining notes are on the crystal's structure and ground state.", "The electrons with a U may settle in several states, and this is the lowest that a search found in this cell."]}, "run_times": {"this_property": ["Our DFT code, r²SCAN+U single point with density of states (36 atoms, 54 k-points, 432-point k-mesh for the density of states, spin-polarised): 6.6 min on 16 vCPUs (Intel Xeon)."]}}